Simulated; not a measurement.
{"formula": "Rb2NaAgSe2", "space_group": "Ibam", "property": "spin–orbit splittings at the band edges", "method": {"name": "r²SCAN with spin–orbit coupling", "program": "dft", "known_error": "In our tests on 11 semiconductors with no atom heavier than tellurium, r²SCAN's split-off energies were typically 5% under the measured ones (in Carrier and Wei, arXiv:cond-mat/0403409), while its gaps are usually too narrow, and its spin splittings have had only one test against measurement (Sakano et al., arXiv:1205.3005)."}, "notes": ["The bands, and so the gap, were made self-consistent with spin–orbit coupling, with no atom moved.", "The crystal has an inversion, which with time reversal keeps every level twofold, so no band's spins are split.", "Coordinates of k are in the reciprocal axes of the conventional cell.", "The remaining notes are on the crystal's structure and ground state.", "r²SCAN+rVV10 puts Cu's and Ag's filled d levels too high, so such a compound's gap is typically 0.6 to 1.1 eV too narrow, and can close."], "values": {"r²SCAN_gap_without_the_coupling_eV": 1.71, "r²SCAN_gap_with_the_coupling_eV": 1.65, "valence_top_at": "zone-boundary point k = (0, 1, 0)", "conduction_bottom_at": "Γ", "valence_spin_splitting_meV": 0, "valence_spin_splitting_coefficient_α_eV_Å": 0, "conduction_spin_splitting_meV": 0, "conduction_spin_splitting_coefficient_α_eV_Å": 0}, "structure": {"cell": {"a": 6.673, "b": 15.523, "c": 6.655}, "sites": [["Rb", "8j", 0.2441, 0.3284, 0], ["Na", "4a", 0, 0, 0.25], ["Ag", "4b", 0.5, 0, 0.25], ["Se", "8j", 0.2412, 0.6025, 0]], "relaxed_in": "r²SCAN+rVV10", "starting_structure": "a calculated one from the Alexandria database"}, "ground_state": {"method": "r²SCAN+rVV10", "program": "dft", "energy_above_hull_meV_per_atom": 13, "magnetic_order": "none"}, "notes_on_the_results": {"notes": ["Without the coupling, neither edge is a threefold level that lies clear of the other bands, so no split-off energy is given."]}, "run_times": {"this_property": ["r²SCAN single point, 2 runs (12 atoms): 11 s (32 k-points) and 13 s (120 k-points) on 4 vCPUs (Intel Xeon).", "r²SCAN single point with band energies (12 atoms, 32 k-points, bands at 60 k-points): 8 s on 16 vCPUs (Intel Xeon).", "r²SCAN single point with band energies (12 atoms, 32 k-points, bands at 15 k-points): 14 s on 4 vCPUs (Intel Xeon).", "r²SCAN+SOC single point with band energies (12 atoms, 32 k-points, with a search for the band edges over many further k-points): 22 s on 16 vCPUs (Intel Xeon).", "Together these used 11 vCPU-minutes."]}}